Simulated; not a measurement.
{"formula": "TlMgScCl6", "space_group": "P-31c", "property": "band gap", "method": {"name": "HSE06, without phonons or spin–orbit coupling, but for the values that name the coupling", "program": "dft"}, "notes": ["The change that spin–orbit coupling makes to the gap is from HSE06 made self-consistent with it.", "In our tests on five halides of Tl or Pb, HSE06's gap with the coupling was 0.4 to 1.0 eV narrower than the measured one."], "structure": {"cell": {"a": 6.491, "c": 13.744}, "sites": [["Tl", "2b", 0, 0, 0], ["Mg", "2c", "1/3", "2/3", 0.25], ["Sc", "2d", "2/3", "1/3", 0.25], ["Cl", "12i", 0.0008, 0.3747, 0.6459]], "relaxed_in": "r²SCAN+rVV10", "starting_structure": "a calculated one from the Alexandria database"}, "values": {"band_gap_eV": 4.52, "gap_type": "indirect", "valence_top_at": "Γ", "conduction_bottom_at": "M", "least_direct_gap_eV": 4.63, "least_direct_gap_at": "Γ", "band_gap_with_spin_orbit_eV": 4.47, "least_direct_gap_with_spin_orbit_eV": 4.58}, "ground_state": {"method": "r²SCAN+rVV10", "program": "dft", "energy_above_hull_meV_per_atom": 16, "band_gap_eV": 3.6, "band_gap_with_spin_orbit_eV": 3.57, "magnetic_order": "none"}, "notes_on_the_results": {"on_the_method": {"known_error": "In our tests on ten ionic halides to which it gave 4 to 6 eV, HSE06 was 1.1 to 2.6 eV narrower than the measured band gap."}}, "run_times": {"this_property": ["HSE06 single point with band energies (18 atoms, 12 k-points, bands at 4 k-points): 55 s on 16 vCPUs (Intel Xeon).", "HSE06 single point (18 atoms, 12 k-points): 17 s on 16 vCPUs (Intel Xeon).", "HSE06+SOC single point (18 atoms, 12 k-points): 2.2 min on 16 vCPUs (Intel Xeon).", "Together these used 54 vCPU-minutes."]}}